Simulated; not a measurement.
{"formula": "Mo2CrIr5", "space_group": "Amm2", "property": "magnetic moments under pressure", "method": {"name": "r²SCAN, from cells of slightly less and more volume with the shape and atoms relaxed, at 0 K", "program": "dft", "known_error": "In our tests of r²SCAN on three strongly magnetic metals, the net moment's fall with pressure was within 12% of the measured one in two of them, but three times too small in YFe₂, and in 29 crystals whose d ln m/d ln V was 1 or more, another meta-GGA found no magnetic order in half, and typically differed by a factor of two in the rest."}, "notes": ["The values leave out spin–orbit coupling.", "The remaining notes are on the crystal's structure and ground state.", "r²SCAN puts the magnetic metals Cr, Fe and Co too low in energy beside many of their compounds, so one that has been made can seem unstable, most of all where that element is among its competing phases.", "r²SCAN can give a metal moments that are too large, or that the real one lacks, and can choose the wrong order."], "structure": {"cell": {"a": 4.372, "b": 5.466, "c": 9.54}, "sites": [["Mo", "2a", 0, 0, 0], ["Mo", "2a", 0, 0, 0.4991], ["Cr", "2b", 0.5, 0, 0.1713], ["Ir", "2b", 0.5, 0, 0.6649], ["Ir", "4d", 0, 0.2487, 0.2427], ["Ir", "4e", 0.5, 0.2504, 0.9132]], "relaxed_in": "r²SCAN", "starting_structure": "a calculated one, made by putting other elements into a structure from the Materials Project or the Crystallography Open Database and relaxing it with the learned potential PET-OMat"}, "values": {"log_moment_slope_with_log_volume": 2.94, "hydrostatic_bulk_modulus_GPa": 315}, "ground_state": {"method": "r²SCAN", "program": "dft", "energy_above_hull_meV_per_atom": 47, "magnetic_order": "antiferromagnetic"}, "notes_on_the_results": {"notes": ["With 2% less and more volume (steps of 0.02 in ln V), and the shape and atoms relaxed, in the same magnetic order, the pressure changes by +6.61 and −5.97 GPa, which is a bulk modulus of 315 GPa. Each 1% of volume changes a by 0.31%, b by 0.34% and c by 0.35%.", "The integral of the spin density's size, which is 0.38 μB per atom, changes by −6.03% when squeezed and by +5.72% when stretched, so d ln m/d ln V is 2.94."]}, "run_times": {"this_property": ["r²SCAN relaxation in a fixed cell, 6 runs (16 atoms, 480 k-points, spin-polarised): from 50 s to 4.7 min (both of those: 3 steps) on 16 vCPUs, summing to 10 min."]}}